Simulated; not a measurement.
{"material": "amorphous Hf₀.₇Mg₀.₃O₁.₇ on 4H-SiC", "family": "amorphous insulators on GaN and silicon carbide", "design": {"channel": "4H-SiC", "host": "Hf", "guest": "Mg", "share": 0.3, "nitrogen": 0}, "what": "one periodic stack of amorphous Hf₀.₇Mg₀.₃O₁.₇ and 4H-SiC(0001), with two interfaces", "formula": "Hf26Mg11C120H24O75Si120", "method": "Quenched from the melt with the learned potential PET-MAD, and partly relaxed in r²SCAN with the channel's inner planes held. The barriers use this stack's line-up, HSE06 edges for the channel, and dielectric-dependent PBE0 edges for the vibrating glass. The channel is two mirrored halves, whose backs are capped with hydrogen and face each other across a gap.", "check_against_measurements": {"summary": "Barriers for holes were compared with 18 photoemission values from three groups, mostly of simple oxides on GaN. A change of insulator within one group's values was 0.63 eV off, against 1.03 eV for predicting no change, but among the metal oxides alone it was hardly better than predicting no change. Barriers for electrons failed the same check (1.6 eV off, no better than no change), and oxynitrides, the interface's own dipole and the other properties are unchecked.", "properties": {"barrier for holes": {"bar": "missed, with an error in a change of 0.63 eV, where 0.5 was allowed and predicting no change gives 1.03", "least_change_taken_as_resolved": "0.65 eV"}}, "failed": {"barrier for electrons": "an error in a change of 1.63 eV, against a bar of 0.50 and 1.60 for predicting no change"}}, "known_limit": "Against 12 measured cases on GaN and SiC, ten of this method's conduction edges were within about 0.8 eV, as often high as low. MgO's was about 3 eV too low, and that of an oxide of Al and Ti 1.5 eV too high. So a change in the barrier for electrons between insulators was no better than predicting none.", "caveats": ["By our own rule, a cell is partly crystallised if its cations' strongest Bragg peak is over half a perfect crystal's. Glassy ones have 0.15 to 0.4 of it, and some lie between.", "The hybrid's gaps of these glasses can miss those of real films by about 2 eV either way. Silica's is 9.9 eV against a measured 8.9 (Afanas'ev and Stesmans, 2000), and MgO's barriers on GaN are 2.3 eV for holes and 0.1 for electrons, against a measured 1.2 and 2.8 (Supardan and colleagues, 2019)."], "against_photoemission": "This very pair wasn't compared. In the check's HfO₂ on 4H-SiC, the insulator's conduction edge over the channel's valence edge is 0.23 eV above one group's measured value, and the barrier for holes is 0.57 eV above one group's measured value. This design may miss by another amount.", "quench_ps": 14.1, "partly_crystallised": false, "strongest_bragg_peak_of_the_cations": 0.296, "barriers_ev": {"electrons": 0.919, "holes": 2.033}, "r2scan_gap_at_one_k_point_ev": 2.936, "largest_force_left_ev_angstrom": 0.114, "structure_from_learned_potential": {"lattice_angstrom": [[9.228, 5.328, 0.0], [-9.228, 5.328, 0.0], [0.0, 0.0, 43.759]], "sites_fractional": [["Si", 0.0024, 0.5034, 0.6264], ["Si", 0.1697, 0.8346, 0.6263], ["Si", 0.0041, 0.0025, 0.6259], ["Si", 0.1657, 0.3334, 0.6283], ["Si", 0.3355, 0.6669, 0.6262], ["Si", 0.3357, 0.1698, 0.6256], ["Si", 0.5024, 0.5033, 0.6254], ["Si", 0.665, 0.8328, 0.6261], ["Si", 0.5014, 0.0036, 0.6272], ["Si", 0.6668, 0.335, 0.6263], ["Si", 0.8342, 0.669, 0.6255], ["Si", 0.8315, 0.1681, 0.6276], ["C", 0.1693, 0.6684, 0.6121], ["C", 0.3344, 0.0021, 0.6122], ["C", 0.1687, 0.1698, 0.6122], ["C", 0.3328, 0.4992, 0.6123], ["C", 0.5003, 0.8357, 0.6123], ["C", 0.5016, 0.3357, 0.6119], ["C", 0.6679, 0.6686, 0.6112], ["C", 0.8343, 0.0013, 0.6131], ["C", 0.6668, 0.1691, 0.612], ["C", 0.8339, 0.5011, 0.6122], ["C", 0.0025, 0.8344, 0.6118], ["C", 0.0004, 0.3345, 0.6132], ["Si", 0.1671, 0.667, 0.5688], ["Si", 0.3335, 0.0003, 0.5688], ["Si", 0.1669, 0.1675, 0.5688], ["Si", 0.3327, 0.4994, 0.569], ["Si", 0.5, 0.8339, 0.5689], ["Si", 0.5003, 0.3336, 0.5686], ["Si", 0.6668, 0.6671, 0.5684], ["Si", 0.8333, 0.0003, 0.5692], ["Si", 0.6667, 0.1672, 0.5689], ["Si", 0.8332, 0.4998, 0.5688], ["Si", 0.0005, 0.8335, 0.5687], ["Si", 0.0, 0.3334, 0.5694], ["C", 0.1667, 0.5, 0.5545], ["C", 0.3333, 0.8333, 0.5545], ["C", 0.1667, 1.0, 0.5545], ["C", 0.3333, 0.3333, 0.5545], ["C", 0.5, 0.6667, 0.5545], ["C", 0.5, 0.1667, 0.5545], ["C", 0.6667, 0.5, 0.5545], ["C", 0.8333, 0.8333, 0.5545], ["C", 0.6667, 1.0, 0.5545], ["C", 0.8333, 0.3333, 0.5545], ["C", 0.0, 0.6667, 0.5545], ["C", 0.0, 0.1667, 0.5545], ["Si", 0.1667, 0.5, 0.5112], ["Si", 0.3333, 0.8333, 0.5112], ["Si", 0.1667, 1.0, 0.5112], ["Si", 0.3333, 0.3333, 0.5112], ["Si", 0.5, 0.6667, 0.5112], ["Si", 0.5, 0.1667, 0.5112], ["Si", 0.6667, 0.5, 0.5112], ["Si", 0.8333, 0.8333, 0.5112], ["Si", 0.6667, 1.0, 0.5112], ["Si", 0.8333, 0.3333, 0.5112], ["Si", 0.0, 0.6667, 0.5112], ["Si", 0.0, 0.1667, 0.5112], ["C", 0.1667, 0.6667, 0.4968], ["C", 0.3333, 0.0, 0.4968], ["C", 0.1667, 0.1667, 0.4968], ["C", 0.3333, 0.5, 0.4968], ["C", 0.5, 0.8333, 0.4968], ["C", 0.5, 0.3333, 0.4968], ["C", 0.6667, 0.6667, 0.4968], ["C", 0.8333, 0.0, 0.4968], ["C", 0.6667, 0.1667, 0.4968], ["C", 0.8333, 0.5, 0.4968], ["C", 0.0, 0.8333, 0.4968], ["C", 0.0, 0.3333, 0.4968], ["Si", 0.1667, 0.6667, 0.4536], ["Si", 0.3333, 0.0, 0.4536], ["Si", 0.1667, 0.1667, 0.4536], ["Si", 0.3333, 0.5, 0.4536], ["Si", 0.5, 0.8333, 0.4536], ["Si", 0.5, 0.3333, 0.4536], ["Si", 0.6667, 0.6667, 0.4536], ["Si", 0.8333, 0.0, 0.4536], ["Si", 0.6667, 0.1667, 0.4536], ["Si", 0.8333, 0.5, 0.4536], ["Si", 0.0, 0.8333, 0.4536], ["Si", 0.0, 0.3333, 0.4536], ["C", 1.0, 0.5, 0.4394], ["C", 0.1667, 0.8333, 0.4394], ["C", 0.0, 0.0, 0.4394], ["C", 0.1667, 0.3333, 0.4394], ["C", 0.3333, 0.6667, 0.4394], ["C", 0.3333, 0.1667, 0.4394], ["C", 0.5, 0.5, 0.4394], ["C", 0.6667, 0.8333, 0.4394], ["C", 0.5, 1.0, 0.4394], ["C", 0.6667, 0.3333, 0.4394], ["C", 0.8333, 0.6667, 0.4394], ["C", 0.8333, 0.1667, 0.4394], ["Si", 1.0, 0.5, 0.3961], ["Si", 0.1667, 0.8333, 0.3961], ["Si", 0.0, 0.0, 0.3961], ["Si", 0.1667, 0.3333, 0.3961], ["Si", 0.3333, 0.6667, 0.3961], ["Si", 0.3333, 0.1667, 0.3961], ["Si", 0.5, 0.5, 0.3961], ["Si", 0.6667, 0.8333, 0.3961], ["Si", 0.5, 1.0, 0.3961], ["Si", 0.6667, 0.3333, 0.3961], ["Si", 0.8333, 0.6667, 0.3961], ["Si", 0.8333, 0.1667, 0.3961], ["C", 0.1667, 0.6667, 0.3817], ["C", 0.3333, 0.0, 0.3817], ["C", 0.1667, 0.1667, 0.3817], ["C", 0.3333, 0.5, 0.3817], ["C", 0.5, 0.8333, 0.3817], ["C", 0.5, 0.3333, 0.3817], ["C", 0.6667, 0.6667, 0.3817], ["C", 0.8333, 0.0, 0.3817], ["C", 0.6667, 0.1667, 0.3817], ["C", 0.8333, 0.5, 0.3817], ["C", 0.0, 0.8333, 0.3817], ["C", 0.0, 0.3333, 0.3817], ["H", 0.1667, 0.6667, 0.3572], ["H", 0.3333, 0.0, 0.3572], ["H", 0.1667, 0.1667, 0.3572], ["H", 0.3333, 0.5, 0.3572], ["H", 0.5, 0.8333, 0.3572], ["H", 0.5, 0.3333, 0.3572], ["H", 0.6667, 0.6667, 0.3572], ["H", 0.8333, 0.0, 0.3572], ["H", 0.6667, 0.1667, 0.3572], ["H", 0.8333, 0.5, 0.3572], ["H", 0.0, 0.8333, 0.3572], ["H", 0.0, 0.3333, 0.3572], ["Si", 0.9981, 0.5027, 0.0002], ["Si", 0.1656, 0.8349, 0.9989], ["Si", 0.997, 0.9978, 0.9988], ["Si", 0.162, 0.3314, 0.9999], ["Si", 0.332, 0.6669, 0.9999], ["Si", 0.3262, 0.1627, 0.0007], ["Si", 0.4956, 0.4921, 0.9982], ["Si", 0.6619, 0.8343, 0.9995], ["Si", 0.4983, 0.0015, 0.9998], ["Si", 0.6665, 0.3347, 0.0015], ["Si", 0.8289, 0.6679, 0.9982], ["Si", 0.83, 0.1695, 0.999], ["C", 0.1658, 0.6686, 0.0138], ["C", 0.3308, 0.9991, 0.0144], ["C", 0.1613, 0.1641, 0.0143], ["C", 0.3319, 0.4984, 0.0134], ["C", 0.4976, 0.8343, 0.0144], ["C", 0.4965, 0.3295, 0.0142], ["C", 0.661, 0.6646, 0.0128], ["C", 0.8317, 0.0014, 0.013], ["C", 0.6653, 0.1673, 0.0144], ["C", 0.8313, 0.5031, 0.0143], ["C", 0.9977, 0.8326, 0.0132], ["C", 0.9967, 0.3338, 0.0141], ["Si", 0.1666, 0.6673, 0.0573], ["Si", 0.3328, 0.9996, 0.0575], ["Si", 0.1654, 0.1659, 0.0575], ["Si", 0.3335, 0.4999, 0.057], ["Si", 0.4997, 0.8334, 0.0575], ["Si", 0.4993, 0.3328, 0.0576], ["Si", 0.6653, 0.6661, 0.0568], ["Si", 0.8334, 0.0005, 0.057], ["Si", 0.6666, 0.1666, 0.0576], ["Si", 0.8331, 0.501, 0.0575], ["Si", 0.9996, 0.8332, 0.057], ["Si", 0.9993, 0.3332, 0.0574], ["C", 0.1667, 0.5, 0.0718], ["C", 0.3333, 0.8333, 0.0718], ["C", 0.1667, 1.0, 0.0718], ["C", 0.3333, 0.3333, 0.0718], ["C", 0.5, 0.6667, 0.0718], ["C", 0.5, 0.1667, 0.0718], ["C", 0.6667, 0.5, 0.0718], ["C", 0.8333, 0.8333, 0.0718], ["C", 0.6667, 1.0, 0.0718], ["C", 0.8333, 0.3333, 0.0718], ["C", 0.0, 0.6667, 0.0718], ["C", 0.0, 0.1667, 0.0718], ["Si", 0.1667, 0.5, 0.1151], ["Si", 0.3333, 0.8333, 0.1151], ["Si", 0.1667, 1.0, 0.1151], ["Si", 0.3333, 0.3333, 0.1151], ["Si", 0.5, 0.6667, 0.1151], ["Si", 0.5, 0.1667, 0.1151], ["Si", 0.6667, 0.5, 0.1151], ["Si", 0.8333, 0.8333, 0.1151], ["Si", 0.6667, 1.0, 0.1151], ["Si", 0.8333, 0.3333, 0.1151], ["Si", 0.0, 0.6667, 0.1151], ["Si", 0.0, 0.1667, 0.1151], ["C", 0.1667, 0.6667, 0.1295], ["C", 0.3333, 0.0, 0.1295], ["C", 0.1667, 0.1667, 0.1295], ["C", 0.3333, 0.5, 0.1295], ["C", 0.5, 0.8333, 0.1295], ["C", 0.5, 0.3333, 0.1295], ["C", 0.6667, 0.6667, 0.1295], ["C", 0.8333, 0.0, 0.1295], ["C", 0.6667, 0.1667, 0.1295], ["C", 0.8333, 0.5, 0.1295], ["C", 0.0, 0.8333, 0.1295], ["C", 0.0, 0.3333, 0.1295], ["Si", 0.1667, 0.6667, 0.1726], ["Si", 0.3333, 0.0, 0.1726], ["Si", 0.1667, 0.1667, 0.1726], ["Si", 0.3333, 0.5, 0.1726], ["Si", 0.5, 0.8333, 0.1726], ["Si", 0.5, 0.3333, 0.1726], ["Si", 0.6667, 0.6667, 0.1726], ["Si", 0.8333, 0.0, 0.1726], ["Si", 0.6667, 0.1667, 0.1726], ["Si", 0.8333, 0.5, 0.1726], ["Si", 0.0, 0.8333, 0.1726], ["Si", 0.0, 0.3333, 0.1726], ["C", 1.0, 0.5, 0.1869], ["C", 0.1667, 0.8333, 0.1869], ["C", 0.0, 0.0, 0.1869], ["C", 0.1667, 0.3333, 0.1869], ["C", 0.3333, 0.6667, 0.1869], ["C", 0.3333, 0.1667, 0.1869], ["C", 0.5, 0.5, 0.1869], ["C", 0.6667, 0.8333, 0.1869], ["C", 0.5, 1.0, 0.1869], ["C", 0.6667, 0.3333, 0.1869], ["C", 0.8333, 0.6667, 0.1869], ["C", 0.8333, 0.1667, 0.1869], ["Si", 1.0, 0.5, 0.2302], ["Si", 0.1667, 0.8333, 0.2302], ["Si", 0.0, 0.0, 0.2302], ["Si", 0.1667, 0.3333, 0.2302], ["Si", 0.3333, 0.6667, 0.2302], ["Si", 0.3333, 0.1667, 0.2302], ["Si", 0.5, 0.5, 0.2302], ["Si", 0.6667, 0.8333, 0.2302], ["Si", 0.5, 1.0, 0.2302], ["Si", 0.6667, 0.3333, 0.2302], ["Si", 0.8333, 0.6667, 0.2302], ["Si", 0.8333, 0.1667, 0.2302], ["C", 0.1667, 0.6667, 0.2446], ["C", 0.3333, 0.0, 0.2446], ["C", 0.1667, 0.1667, 0.2446], ["C", 0.3333, 0.5, 0.2446], ["C", 0.5, 0.8333, 0.2446], ["C", 0.5, 0.3333, 0.2446], ["C", 0.6667, 0.6667, 0.2446], ["C", 0.8333, 0.0, 0.2446], ["C", 0.6667, 0.1667, 0.2446], ["C", 0.8333, 0.5, 0.2446], ["C", 0.0, 0.8333, 0.2446], ["C", 0.0, 0.3333, 0.2446], ["H", 0.1667, 0.6667, 0.269], ["H", 0.3333, 0.0, 0.269], ["H", 0.1667, 0.1667, 0.269], ["H", 0.3333, 0.5, 0.269], ["H", 0.5, 0.8333, 0.269], ["H", 0.5, 0.3333, 0.269], ["H", 0.6667, 0.6667, 0.269], ["H", 0.8333, 0.0, 0.269], ["H", 0.6667, 0.1667, 0.269], ["H", 0.8333, 0.5, 0.269], ["H", 0.0, 0.8333, 0.269], ["H", 0.0, 0.3333, 0.269], ["Hf", 0.4025, 0.4948, 0.8046], ["O", 0.015, 0.998, 0.6632], ["O", 0.178, 0.8343, 0.8964], ["O", 0.1806, 0.8396, 0.6645], ["O", 0.4797, 0.9038, 0.905], ["Hf", 0.4749, 0.3484, 0.6961], ["Hf", 0.4783, 0.5444, 0.8749], ["O", 0.8547, 0.5104, 0.9006], ["O", 0.97, 0.221, 0.8541], ["O", 0.8733, 0.0415, 0.7951], ["O", 0.6706, 0.3377, 0.9633], ["O", 0.627, 0.6839, 0.903], ["Mg", 0.318, 0.2275, 0.8366], ["O", 0.8173, 0.0014, 0.9112], ["O", 0.156, 0.9881, 0.7792], ["O", 0.3881, 0.4672, 0.7138], ["Mg", 0.1944, 0.6783, 0.6914], ["O", 0.8789, 0.8208, 0.7697], ["O", 0.4805, 0.4609, 0.9606], ["O", 0.3047, 0.5122, 0.9006], ["O", 0.5469, 0.2729, 0.7836], ["O", 0.0208, 0.6317, 0.7201], ["O", 0.6641, 0.3412, 0.665], ["Mg", 0.8348, 0.8427, 0.6853], ["O", 0.824, 0.2623, 0.7712], ["Hf", 0.1452, 0.2983, 0.711], ["O", 0.1231, 0.4444, 0.7323], ["O", 0.5098, 0.4174, 0.8396], ["O", 0.8256, 0.1776, 0.9606], ["O", 0.8162, 0.1668, 0.6645], ["O", 0.3778, 0.7393, 0.7199], ["Hf", 0.493, 0.2747, 0.935], ["Hf", 0.9974, 0.9291, 0.8107], ["Hf", 0.0505, 0.8038, 0.7503], ["O", 0.3364, 0.8382, 0.8387], ["Hf", 0.6509, 0.3622, 0.8684], ["O", 0.6605, 0.0229, 0.7265], ["Mg", 0.6919, 0.478, 0.8068], ["O", 0.5107, 0.3916, 0.8983], ["O", 0.4191, 0.9965, 0.7783], ["Hf", 0.1718, 0.6717, 0.8187], ["O", 0.5084, 0.0168, 0.6643], ["Hf", 0.1219, 0.4169, 0.8747], ["O", 0.3313, 0.6391, 0.7926], ["O", 0.3148, 0.1549, 0.9628], ["Hf", 0.8492, 0.3718, 0.9324], ["O", 0.7383, 0.3154, 0.831], ["O", 0.3114, 0.2865, 0.7895], ["Hf", 0.3955, 0.8107, 0.7625], ["Hf", 0.7952, 0.9755, 0.7488], ["Hf", 0.9585, 0.0429, 0.8756], ["O", 0.4991, 0.0013, 0.9626], ["Hf", 0.378, 0.9596, 0.8767], ["O", 0.5933, 0.5773, 0.7863], ["Hf", 0.8626, 0.2347, 0.8147], ["O", 0.1532, 0.7051, 0.7724], ["O", 0.8341, 0.8805, 0.8435], ["O", 0.5979, 0.8563, 0.7763], ["O", 0.7795, 0.5688, 0.8505], ["O", 0.1583, 0.3283, 0.9628], ["Hf", 0.9852, 0.4689, 0.7586], ["O", 0.3555, 0.0916, 0.911], ["Hf", 0.6622, 0.8667, 0.8198], ["Mg", 0.5414, 0.1246, 0.8133], ["Hf", 0.7789, 0.7994, 0.9312], ["O", 0.9898, 0.8663, 0.7127], ["Hf", 0.6637, 0.1486, 0.6942], ["O", 0.3329, 0.667, 0.9624], ["O", 0.3392, 0.1752, 0.6638], ["O", 0.6634, 0.0449, 0.8293], ["O", 0.2491, 0.9332, 0.7285], ["O", 0.9674, 0.1198, 0.7255], ["Mg", 0.3396, 0.8283, 0.9402], ["O", 0.8339, 0.6709, 0.6632], ["O", 0.9868, 0.5024, 0.9632], ["O", 0.1771, 0.8492, 0.9609], ["O", 0.9973, 0.9942, 0.9602], ["O", 0.8171, 0.3457, 0.7161], ["O", 0.1164, 0.1353, 0.9068], ["O", 0.5067, 0.5078, 0.6629], ["Mg", 0.3241, 0.4961, 0.9442], ["O", 0.159, 0.3263, 0.6659], ["Mg", 0.6489, 0.0056, 0.9337], ["O", 0.0397, 0.767, 0.8276], ["Hf", 0.9662, 0.6847, 0.8735], ["O", 0.2727, 0.4143, 0.8457], ["O", 0.9897, 0.3294, 0.9109], ["Hf", 0.4946, 0.6715, 0.6954], ["O", 0.6884, 0.7779, 0.7217], ["O", 0.0072, 0.5224, 0.6638], ["O", 0.9508, 0.8462, 0.9002], ["O", 0.6565, 0.8156, 0.6636], ["O", 0.6648, 0.8478, 0.9618], ["Hf", 0.3567, 0.1416, 0.7614], ["Hf", 0.18, 0.9969, 0.6919], ["O", 0.5175, 0.6809, 0.8393], ["Mg", 0.6838, 0.323, 0.7509], ["O", 0.2667, 0.1933, 0.7195], ["Hf", 0.1541, 0.9808, 0.9277], ["O", 0.458, 0.1523, 0.8517], ["O", 0.8206, 0.6798, 0.961], ["O", 0.0349, 0.4485, 0.8042], ["O", 0.669, 0.4998, 0.7153], ["O", 0.0849, 0.5744, 0.861], ["O", 0.6496, 0.2449, 0.9082], ["Hf", 0.8482, 0.5198, 0.692], ["O", 0.119, 0.0667, 0.8434], ["Mg", 0.9983, 0.1754, 0.9385], ["Mg", 0.7123, 0.6375, 0.7506], ["O", 0.5164, 0.2059, 0.7215], ["O", 0.8324, 0.5347, 0.7678], ["O", 0.3398, 0.6633, 0.6638]]}, "structure_after_r2scan": {"lattice_angstrom": [[9.228, 5.328, 0.0], [-9.228, 5.328, 0.0], [0.0, 0.0, 43.759]], "sites_fractional": [["Si", 0.0031, 0.5032, 0.6269], ["Si", 0.1702, 0.8344, 0.6265], ["Si", 0.0055, 0.0027, 0.6261], ["Si", 0.1669, 0.3333, 0.6275], ["Si", 0.3366, 0.6665, 0.6266], ["Si", 0.3369, 0.1703, 0.6257], ["Si", 0.5032, 0.5035, 0.6254], ["Si", 0.6669, 0.8331, 0.6263], ["Si", 0.5009, 0.0026, 0.6268], ["Si", 0.6677, 0.3354, 0.6261], ["Si", 0.8357, 0.6699, 0.626], ["Si", 0.8326, 0.1677, 0.6274], ["C", 0.1701, 0.6679, 0.6125], ["C", 0.3348, 0.0022, 0.612], ["C", 0.1697, 0.1696, 0.6121], ["C", 0.334, 0.4996, 0.6122], ["C", 0.5012, 0.8352, 0.6125], ["C", 0.5027, 0.3361, 0.612], ["C", 0.6691, 0.6688, 0.6114], ["C", 0.8356, 0.0014, 0.6132], ["C", 0.6676, 0.169, 0.612], ["C", 0.8351, 0.5016, 0.6125], ["C", 0.0031, 0.8346, 0.6119], ["C", 0.0009, 0.3346, 0.6132], ["Si", 0.1673, 0.6668, 0.569], ["Si", 0.3334, 0.0002, 0.5689], ["Si", 0.1671, 0.1672, 0.5689], ["Si", 0.333, 0.4996, 0.569], ["Si", 0.5001, 0.8336, 0.5691], ["Si", 0.5004, 0.3336, 0.5686], ["Si", 0.6671, 0.6671, 0.5686], ["Si", 0.8336, 0.0002, 0.5693], ["Si", 0.6668, 0.1671, 0.5689], ["Si", 0.8335, 0.5, 0.569], ["Si", 0.0006, 0.8335, 0.5688], ["Si", 0.0001, 0.3335, 0.5694], ["C", 0.1667, 0.5, 0.5545], ["C", 0.3333, 0.8333, 0.5545], ["C", 0.1667, 1.0, 0.5545], ["C", 0.3333, 0.3333, 0.5545], ["C", 0.5, 0.6667, 0.5545], ["C", 0.5, 0.1667, 0.5545], ["C", 0.6667, 0.5, 0.5545], ["C", 0.8333, 0.8333, 0.5545], ["C", 0.6667, 1.0, 0.5545], ["C", 0.8333, 0.3333, 0.5545], ["C", 0.0, 0.6667, 0.5545], ["C", 0.0, 0.1667, 0.5545], ["Si", 0.1667, 0.5, 0.5112], ["Si", 0.3333, 0.8333, 0.5112], ["Si", 0.1667, 1.0, 0.5112], ["Si", 0.3333, 0.3333, 0.5112], ["Si", 0.5, 0.6667, 0.5112], ["Si", 0.5, 0.1667, 0.5112], ["Si", 0.6667, 0.5, 0.5112], ["Si", 0.8333, 0.8333, 0.5112], ["Si", 0.6667, 1.0, 0.5112], ["Si", 0.8333, 0.3333, 0.5112], ["Si", 0.0, 0.6667, 0.5112], ["Si", 0.0, 0.1667, 0.5112], ["C", 0.1667, 0.6667, 0.4968], ["C", 0.3333, 0.0, 0.4968], ["C", 0.1667, 0.1667, 0.4968], ["C", 0.3333, 0.5, 0.4968], ["C", 0.5, 0.8333, 0.4968], ["C", 0.5, 0.3333, 0.4968], ["C", 0.6667, 0.6667, 0.4968], ["C", 0.8333, 0.0, 0.4968], ["C", 0.6667, 0.1667, 0.4968], ["C", 0.8333, 0.5, 0.4968], ["C", 0.0, 0.8333, 0.4968], ["C", 0.0, 0.3333, 0.4968], ["Si", 0.1667, 0.6667, 0.4536], ["Si", 0.3333, 0.0, 0.4536], ["Si", 0.1667, 0.1667, 0.4536], ["Si", 0.3333, 0.5, 0.4536], ["Si", 0.5, 0.8333, 0.4536], ["Si", 0.5, 0.3333, 0.4536], ["Si", 0.6667, 0.6667, 0.4536], ["Si", 0.8333, 0.0, 0.4536], ["Si", 0.6667, 0.1667, 0.4536], ["Si", 0.8333, 0.5, 0.4536], ["Si", 0.0, 0.8333, 0.4536], ["Si", 0.0, 0.3333, 0.4536], ["C", 1.0, 0.5, 0.4394], ["C", 0.1667, 0.8333, 0.4394], ["C", 0.0, 0.0, 0.4394], ["C", 0.1667, 0.3333, 0.4394], ["C", 0.3333, 0.6667, 0.4394], ["C", 0.3333, 0.1667, 0.4394], ["C", 0.5, 0.5, 0.4394], ["C", 0.6667, 0.8333, 0.4394], ["C", 0.5, 1.0, 0.4394], ["C", 0.6667, 0.3333, 0.4394], ["C", 0.8333, 0.6667, 0.4394], ["C", 0.8333, 0.1667, 0.4394], ["Si", 1.0, 0.5, 0.3961], ["Si", 0.1667, 0.8333, 0.3961], ["Si", 0.0, 0.0, 0.3961], ["Si", 0.1667, 0.3333, 0.3961], ["Si", 0.3333, 0.6667, 0.3961], ["Si", 0.3333, 0.1667, 0.3961], ["Si", 0.5, 0.5, 0.3961], ["Si", 0.6667, 0.8333, 0.3961], ["Si", 0.5, 1.0, 0.3961], ["Si", 0.6667, 0.3333, 0.3961], ["Si", 0.8333, 0.6667, 0.3961], ["Si", 0.8333, 0.1667, 0.3961], ["C", 0.1667, 0.6667, 0.3817], ["C", 0.3333, 0.0, 0.3817], ["C", 0.1667, 0.1667, 0.3817], ["C", 0.3333, 0.5, 0.3817], ["C", 0.5, 0.8333, 0.3817], ["C", 0.5, 0.3333, 0.3817], ["C", 0.6667, 0.6667, 0.3817], ["C", 0.8333, 0.0, 0.3817], ["C", 0.6667, 0.1667, 0.3817], ["C", 0.8333, 0.5, 0.3817], ["C", 0.0, 0.8333, 0.3817], ["C", 0.0, 0.3333, 0.3817], ["H", 0.1667, 0.6667, 0.3572], ["H", 0.3333, 0.0, 0.3572], ["H", 0.1667, 0.1667, 0.3572], ["H", 0.3333, 0.5, 0.3572], ["H", 0.5, 0.8333, 0.3572], ["H", 0.5, 0.3333, 0.3572], ["H", 0.6667, 0.6667, 0.3572], ["H", 0.8333, 0.0, 0.3572], ["H", 0.6667, 0.1667, 0.3572], ["H", 0.8333, 0.5, 0.3572], ["H", 0.0, 0.8333, 0.3572], ["H", 0.0, 0.3333, 0.3572], ["Si", 0.9981, 0.5004, 0.0003], ["Si", 0.166, 0.8326, 0.9996], ["Si", 0.9978, 0.9954, 0.9991], ["Si", 0.162, 0.3293, 0.0001], ["Si", 0.3319, 0.6644, 0.0], ["Si", 0.3268, 0.1611, 0.0007], ["Si", 0.4965, 0.4904, 0.9983], ["Si", 0.6622, 0.8321, 0.9995], ["Si", 0.4985, 0.9998, 0.9999], ["Si", 0.6672, 0.3328, 0.0016], ["Si", 0.8296, 0.6661, 0.9987], ["Si", 0.8304, 0.1667, 0.9994], ["C", 0.1657, 0.6663, 0.0139], ["C", 0.3313, 0.9978, 0.0145], ["C", 0.162, 0.1627, 0.0143], ["C", 0.332, 0.4966, 0.0135], ["C", 0.4978, 0.8325, 0.0143], ["C", 0.4973, 0.3278, 0.0143], ["C", 0.6616, 0.6633, 0.013], ["C", 0.832, 0.999, 0.0131], ["C", 0.6656, 0.1654, 0.0145], ["C", 0.8317, 0.5013, 0.0144], ["C", 0.9982, 0.8308, 0.0136], ["C", 0.9969, 0.332, 0.0142], ["Si", 0.1665, 0.6668, 0.0573], ["Si", 0.333, 0.9994, 0.0575], ["Si", 0.1655, 0.1656, 0.0575], ["Si", 0.3335, 0.4995, 0.057], ["Si", 0.4996, 0.8331, 0.0573], ["Si", 0.4994, 0.3323, 0.0575], ["Si", 0.6652, 0.6657, 0.0568], ["Si", 0.8334, 0.0001, 0.057], ["Si", 0.6666, 0.1662, 0.0576], ["Si", 0.8331, 0.5007, 0.0575], ["Si", 0.9997, 0.8329, 0.0571], ["Si", 0.9992, 0.3329, 0.0574], ["C", 0.1667, 0.5, 0.0718], ["C", 0.3333, 0.8333, 0.0718], ["C", 0.1667, 1.0, 0.0718], ["C", 0.3333, 0.3333, 0.0718], ["C", 0.5, 0.6667, 0.0718], ["C", 0.5, 0.1667, 0.0718], ["C", 0.6667, 0.5, 0.0718], ["C", 0.8333, 0.8333, 0.0718], ["C", 0.6667, 1.0, 0.0718], ["C", 0.8333, 0.3333, 0.0718], ["C", 0.0, 0.6667, 0.0718], ["C", 0.0, 0.1667, 0.0718], ["Si", 0.1667, 0.5, 0.1151], ["Si", 0.3333, 0.8333, 0.1151], ["Si", 0.1667, 1.0, 0.1151], ["Si", 0.3333, 0.3333, 0.1151], ["Si", 0.5, 0.6667, 0.1151], ["Si", 0.5, 0.1667, 0.1151], ["Si", 0.6667, 0.5, 0.1151], ["Si", 0.8333, 0.8333, 0.1151], ["Si", 0.6667, 1.0, 0.1151], ["Si", 0.8333, 0.3333, 0.1151], ["Si", 0.0, 0.6667, 0.1151], ["Si", 0.0, 0.1667, 0.1151], ["C", 0.1667, 0.6667, 0.1295], ["C", 0.3333, 0.0, 0.1295], ["C", 0.1667, 0.1667, 0.1295], ["C", 0.3333, 0.5, 0.1295], ["C", 0.5, 0.8333, 0.1295], ["C", 0.5, 0.3333, 0.1295], ["C", 0.6667, 0.6667, 0.1295], ["C", 0.8333, 0.0, 0.1295], ["C", 0.6667, 0.1667, 0.1295], ["C", 0.8333, 0.5, 0.1295], ["C", 0.0, 0.8333, 0.1295], ["C", 0.0, 0.3333, 0.1295], ["Si", 0.1667, 0.6667, 0.1726], ["Si", 0.3333, 0.0, 0.1726], ["Si", 0.1667, 0.1667, 0.1726], ["Si", 0.3333, 0.5, 0.1726], ["Si", 0.5, 0.8333, 0.1726], ["Si", 0.5, 0.3333, 0.1726], ["Si", 0.6667, 0.6667, 0.1726], ["Si", 0.8333, 0.0, 0.1726], ["Si", 0.6667, 0.1667, 0.1726], ["Si", 0.8333, 0.5, 0.1726], ["Si", 0.0, 0.8333, 0.1726], ["Si", 0.0, 0.3333, 0.1726], ["C", 1.0, 0.5, 0.1869], ["C", 0.1667, 0.8333, 0.1869], ["C", 0.0, 0.0, 0.1869], ["C", 0.1667, 0.3333, 0.1869], ["C", 0.3333, 0.6667, 0.1869], ["C", 0.3333, 0.1667, 0.1869], ["C", 0.5, 0.5, 0.1869], ["C", 0.6667, 0.8333, 0.1869], ["C", 0.5, 1.0, 0.1869], ["C", 0.6667, 0.3333, 0.1869], ["C", 0.8333, 0.6667, 0.1869], ["C", 0.8333, 0.1667, 0.1869], ["Si", 1.0, 0.5, 0.2302], ["Si", 0.1667, 0.8333, 0.2302], ["Si", 0.0, 0.0, 0.2302], ["Si", 0.1667, 0.3333, 0.2302], ["Si", 0.3333, 0.6667, 0.2302], ["Si", 0.3333, 0.1667, 0.2302], ["Si", 0.5, 0.5, 0.2302], ["Si", 0.6667, 0.8333, 0.2302], ["Si", 0.5, 1.0, 0.2302], ["Si", 0.6667, 0.3333, 0.2302], ["Si", 0.8333, 0.6667, 0.2302], ["Si", 0.8333, 0.1667, 0.2302], ["C", 0.1667, 0.6667, 0.2446], ["C", 0.3333, 0.0, 0.2446], ["C", 0.1667, 0.1667, 0.2446], ["C", 0.3333, 0.5, 0.2446], ["C", 0.5, 0.8333, 0.2446], ["C", 0.5, 0.3333, 0.2446], ["C", 0.6667, 0.6667, 0.2446], ["C", 0.8333, 0.0, 0.2446], ["C", 0.6667, 0.1667, 0.2446], ["C", 0.8333, 0.5, 0.2446], ["C", 0.0, 0.8333, 0.2446], ["C", 0.0, 0.3333, 0.2446], ["H", 0.1667, 0.6667, 0.269], ["H", 0.3333, 0.0, 0.269], ["H", 0.1667, 0.1667, 0.269], ["H", 0.3333, 0.5, 0.269], ["H", 0.5, 0.8333, 0.269], ["H", 0.5, 0.3333, 0.269], ["H", 0.6667, 0.6667, 0.269], ["H", 0.8333, 0.0, 0.269], ["H", 0.6667, 0.1667, 0.269], ["H", 0.8333, 0.5, 0.269], ["H", 0.0, 0.8333, 0.269], ["H", 0.0, 0.3333, 0.269], ["Hf", 0.4063, 0.4851, 0.8055], ["O", 0.0185, 0.0004, 0.6636], ["O", 0.178, 0.8179, 0.8975], ["O", 0.1796, 0.8404, 0.6642], ["O", 0.4802, 0.8914, 0.9054], ["Hf", 0.4768, 0.3516, 0.6967], ["Hf", 0.4818, 0.5298, 0.8757], ["O", 0.8542, 0.496, 0.9007], ["O", 0.9754, 0.2072, 0.8543], ["O", 0.878, 0.0209, 0.7952], ["O", 0.6727, 0.3334, 0.9635], ["O", 0.6311, 0.6723, 0.9031], ["Mg", 0.3229, 0.2134, 0.8368], ["O", 0.8211, 0.9942, 0.9113], ["O", 0.1642, 0.9861, 0.7802], ["O", 0.3887, 0.4686, 0.714], ["Mg", 0.1855, 0.6377, 0.6942], ["O", 0.8933, 0.7836, 0.7737], ["O", 0.4818, 0.4589, 0.961], ["O", 0.3084, 0.4986, 0.9011], ["O", 0.548, 0.2516, 0.7854], ["O", 0.0151, 0.6268, 0.7215], ["O", 0.665, 0.3403, 0.6652], ["Mg", 0.8417, 0.8492, 0.6868], ["O", 0.83, 0.2214, 0.7699], ["Hf", 0.1479, 0.298, 0.7094], ["O", 0.1231, 0.4521, 0.7268], ["O", 0.5149, 0.4036, 0.8402], ["O", 0.8269, 0.1722, 0.9609], ["O", 0.8172, 0.1659, 0.6645], ["O", 0.3813, 0.7327, 0.7206], ["Hf", 0.4953, 0.2597, 0.9351], ["Hf", 0.0031, 0.9119, 0.8112], ["Hf", 0.0671, 0.8076, 0.7497], ["O", 0.3385, 0.8209, 0.839], ["Hf", 0.6564, 0.3475, 0.8685], ["O", 0.6471, 0.0345, 0.7273], ["Mg", 0.6897, 0.4591, 0.806], ["O", 0.5164, 0.378, 0.8986], ["O", 0.4163, 0.981, 0.7787], ["Hf", 0.1716, 0.6555, 0.8192], ["O", 0.5059, 0.015, 0.6639], ["Hf", 0.1262, 0.4024, 0.8756], ["O", 0.3333, 0.6255, 0.7931], ["O", 0.3162, 0.1511, 0.9628], ["Hf", 0.8516, 0.3619, 0.9332], ["O", 0.742, 0.2924, 0.8319], ["O", 0.319, 0.2802, 0.7894], ["Hf", 0.3977, 0.7989, 0.7633], ["Hf", 0.792, 0.0048, 0.7492], ["Hf", 0.962, 0.0277, 0.8758], ["O", 0.4995, 0.0006, 0.9625], ["Hf", 0.3759, 0.9423, 0.877], ["O", 0.5992, 0.5733, 0.7874], ["Hf", 0.8678, 0.2165, 0.8156], ["O", 0.1513, 0.6904, 0.7727], ["O", 0.8397, 0.8649, 0.844], ["O", 0.6012, 0.8506, 0.7759], ["O", 0.7853, 0.5508, 0.8498], ["O", 0.1576, 0.3239, 0.963], ["Hf", 0.983, 0.4571, 0.7581], ["O", 0.3556, 0.0756, 0.9115], ["Hf", 0.6686, 0.8469, 0.8189], ["Mg", 0.5396, 0.0999, 0.8145], ["Hf", 0.7791, 0.7928, 0.9316], ["O", 0.9977, 0.8702, 0.7137], ["Hf", 0.6616, 0.1528, 0.6921], ["O", 0.3326, 0.6626, 0.9626], ["O", 0.343, 0.1776, 0.6638], ["O", 0.6682, 0.0232, 0.8294], ["O", 0.2614, 0.9415, 0.7282], ["O", 0.9668, 0.1234, 0.7242], ["Mg", 0.3398, 0.8239, 0.9406], ["O", 0.8374, 0.6726, 0.6636], ["O", 0.9876, 0.4979, 0.9633], ["O", 0.1772, 0.8442, 0.9616], ["O", 0.9985, 0.9894, 0.9606], ["O", 0.8164, 0.3426, 0.7165], ["O", 0.1194, 0.1272, 0.907], ["O", 0.5084, 0.5085, 0.663], ["Mg", 0.3252, 0.491, 0.945], ["O", 0.1625, 0.3267, 0.665], ["Mg", 0.6507, 0.0026, 0.9334], ["O", 0.0483, 0.7545, 0.8296], ["Hf", 0.968, 0.6701, 0.8741], ["O", 0.2769, 0.4012, 0.846], ["O", 0.9926, 0.3211, 0.9113], ["Hf", 0.5027, 0.6747, 0.6952], ["O", 0.6963, 0.7933, 0.7229], ["O", 0.0053, 0.518, 0.6645], ["O", 0.9529, 0.8352, 0.9009], ["O", 0.662, 0.8187, 0.6639], ["O", 0.665, 0.8432, 0.9617], ["Hf", 0.3609, 0.1365, 0.7614], ["Hf", 0.1852, 0.9967, 0.6912], ["O", 0.5224, 0.6666, 0.84], ["Mg", 0.683, 0.2806, 0.753], ["O", 0.2681, 0.1947, 0.7196], ["Hf", 0.1539, 0.9712, 0.9282], ["O", 0.4605, 0.1357, 0.8526], ["O", 0.8229, 0.6771, 0.9615], ["O", 0.0334, 0.4293, 0.8031], ["O", 0.6717, 0.5129, 0.7143], ["O", 0.0872, 0.5572, 0.8613], ["O", 0.652, 0.2285, 0.9092], ["Hf", 0.8461, 0.5194, 0.6926], ["O", 0.1252, 0.0524, 0.8445], ["Mg", 0.0005, 0.1676, 0.9386], ["Mg", 0.7147, 0.6426, 0.7509], ["O", 0.5201, 0.2124, 0.722], ["O", 0.8191, 0.4863, 0.7696], ["O", 0.342, 0.6596, 0.6643]]}, "definitions": "The barrier for holes is the channel's valence edge less the insulator's, and that for electrons is the insulator's conduction edge less the channel's. By our own rule, the glass's valence edge passes over one filled level for every 20 anions, which in oxides usually puts it 0.2 to 0.7 eV under the highest, and with nitrogen can put it further. Its conduction edge passes over up to as many empty levels that are spread over fewer than ten atoms.", "run_times": ["r²SCAN and HSE06 on the channel's crystal (8 atoms): 8 s on 16 vCPUs (Intel Xeon).", "melt, quench and vibrations of the glass with PET-MAD, 6 runs (108 atoms): 838 to 2,374 s each on 4 vCPUs (AMD EPYC, Intel Xeon).", "r²SCAN relaxation of the glass in the DFT code, 6 runs (108 atoms): 96 to 877 s each on 16 vCPUs (AMD EPYC).", "levels of the glass in the DFT code, once with HSE06 and twice with dielectric-dependent PBE0, 6 runs (108 atoms): 447 to 866 s each on 16 vCPUs (AMD EPYC).", "melt and quench of the insulator on the channel with PET-MAD, 10 runs (280 atoms): 1,397 to 1,761 s each on 16 vCPUs (AMD EPYC).", "r²SCAN relaxation of the stack in the DFT code, 10 runs (376 atoms): 265 to 769 s each on 16 vCPUs (AMD EPYC, Intel Xeon)."]}